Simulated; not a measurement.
{"formula": "VRhGe", "space_group": "P4/nmm", "property": "magnetic ground state among collinear orders", "method": {"name": "r²SCAN", "program": "dft", "known_error": "On metals of V to Ni other than oxides and halides in our tests, it told rightly whether a magnet has a net moment or is an antiferromagnet in 82 of 96, made strong magnets' net moments 14% too large on average, and gave moments to 13 of 22 that have no magnetic order. Its competing phases and elements may have used any of our builds. Put on one zero, their energies agreed within 0.13 meV per atom in nine of ten, but about one magnetic run in fifty ended in another state."}, "notes": ["The moments are spins alone, and a site's is that within a sphere whose radius is about 0.4 of its atom's shortest bond.", "Plain r²SCAN's moments in the antiferromagnetic metals that we tested were about right where the measured ones are large, but 1 to 2 μB too high where those are about 2 μB or less. Plain r²SCAN also gives moments, small or large, to many metals that have no magnetic order."], "caution": "Some of these results are doubtful; see the notes after them.", "values": {"magnetic_order": "antiferromagnetic", "kind_of_order_is_decided_in_this_method": true, "net_moment_μB_per_formula_unit": 0.0, "site_moments_μB": {"V": [1.18, -1.18]}, "list_of_orders": [{"order": "the ground state's order (spins opposed in all of the V–V pairs at 2.52 Å and none at 6.61 Å)", "energy_meV_per_magnetic_atom": -70}, {"order": "spins opposed in all of the V–V pairs at 2.52 Å and all at 6.61 Å", "energy_meV_per_magnetic_atom": -62}, {"order": "spins opposed in half of the V–V pairs at 2.52 Å and all at 6.61 Å (0.4 μB on V)", "energy_meV_per_magnetic_atom": -8.4}, {"order": "spins opposed in half of the V–V pairs at 2.52 Å and none at 6.61 Å (0.3 μB on V)", "energy_meV_per_magnetic_atom": -5.3}, {"order": "no moments", "energy_meV_per_magnetic_atom": 0}]}, "structure": {"origin_choice": 2, "cell": {"a": 3.585, "c": 6.613}, "sites": [["V", "2a", 0.75, 0.25, 0], ["Rh", "2c", 0.25, 0.25, 0.3441], ["Ge", "2c", 0.25, 0.25, 0.7105]], "relaxed_in": "r²SCAN", "starting_structure": "a calculated one from the Alexandria database"}, "ground_state": {"method": "r²SCAN", "program": "dft", "energy_above_hull_meV_per_atom": 36}, "notes_on_the_results": {"notes": ["By their coarse meshes of k-points, the list's energies can be several meV off.", "The crystal lies 36 meV per atom above another structure of this formula, one built by analogy with a form of TaRhGe, in space group Pnma.", "Spins are opposed in all of the V–V pairs at 2.53 Å and in none at 3.58 Å. The spins form alternating (100) layers, 1.8 Å apart. Only some starts reach its moments, and DFT often gives such a metal moments that the real one lacks, so this one's may not be real.", "This is the lowest state found from 11 collinear starts. The list's distances and energies, per V, are from rougher runs with fewer k-points, on the structure relaxed from parallel spins. With the two compared states relaxed and with the full k-points, this state lies 72 meV per V below the state without moments."]}}